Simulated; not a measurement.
{"material": "amorphous SiO₂/largely crystalline HfO₂ with an oxide layer of 75% Sr and 25% Eu", "family": "dipole layers between amorphous silica and largely crystalline hafnia", "design": {"dopant": "Eu", "codopant": "Sr", "share": 75}, "added_cations_1e14_per_cm2": {"Eu": 1.81, "Sr": 5.44}, "method": "Learned potentials made this structure. NEP89 quenched the two films, and PET-MAD relaxed them, and then, with every mass set to 25 u, melted the middle of the stack at 5000 K, held it at 3200 K for 4.5 ps, cooled it to 1400 K in 9 ps and then to 100 K, and relaxed it. r²SCAN in VASP at 420 eV (PAW, Γ point, dipole correction) then relaxed it for up to 12 steps, towards 0.12 eV/Å. Atoms tagged 0 stayed where the potentials put them, and those tagged 2 moved as one body. A threshold shift is the vacuum step of a blank, which is the same stack with a layer of HfO₂, less this stack's. The learned potential is poor for open 4f shells, so it melted Y in place of Eu, and only the DFT relaxation tells the two apart. There Eu is trivalent, with its 4f electrons held in the core, so their levels are left out of the gap. Our DFT code has no PAW file of Eu, Gd or Yb with 4f in the core, so VASP calculated these cells. The undoped ones are our DFT code's.", "check_against_measurements": "This method missed its check: for six elements, differences between mean shifts were 0.32 V off, where 0.25 was allowed and predicting no change gives 0.44. That supports a large change's direction, and not its size. The other quantities are unchecked. No measured shift was compared for Eu. Measured with Sr alone, in other stacks: the most negative of five caps of unknown dose (Kirsch et al., Applied Physics Letters, 2008), whose shifts were 0.25 to 0.6 V in size (Sivasubramani et al., VLSI Symposium 2007).", "limits": "There is no silicon channel, gate metal or fixed charge, and the layer was put at the interface by hand. The potentials have no explicit long-range electrostatics. PET-MAD's energies favour large dipoles more than r²SCAN's do, so it probably exaggerates differences between layers. The slab's free faces can set its gap. The melt's height is fixed by an assumed volume for each oxide, which the added thickness mostly repeats.", "note": "This is one small glass. Its step scatters from glass to glass by 0.6 to 1.2 V, depending on the layer, so only the mean of many is a prediction. A state's shares are of its weight inside VASP's PAW spheres, and another division would give other shares.", "zero_of_the_shifts": "The blank only adds HfO₂ to HfO₂, which should shift nothing, yet its vacuum step lies 0.26 ± 0.05 V from that of the stack with no layer, for an unknown cause. So the zero of these shifts is unsure by about that much, and those from the blank were mostly more negative than the measured ones.", "threshold_shift_of_all_cells_V": {"mean": -1.008, "standard_error": 0.083, "cells": 128, "mean_from_the_stack_with_no_layer": -0.743}, "r2SCAN": {"vacuum_step_hafnia_less_silica_eV": 0.429, "slab_gap_eV": 3.341, "highest_filled_state_shares": {"O": 0.91, "Si": 0.0, "Hf": 0.09, "Eu": 0.0, "Sr": 0.0}, "lowest_empty_state_shares": {"O": 0.55, "Si": 0.38, "Hf": 0.01, "Eu": 0.02, "Sr": 0.05}, "threshold_shift_V": -1.954, "largest_force_left_eV_per_angstrom": 0.24, "dopants": {"Eu": {"effective_coordination_number": 5.46, "oxygen_bond_angstrom": 2.299, "share_of_its_oxygens_on_Si": 0.7, "share_of_its_oxygens_on_Hf": 0.5}, "Sr": {"effective_coordination_number": 5.1, "oxygen_bond_angstrom": 2.526, "share_of_its_oxygens_on_Si": 0.75, "share_of_its_oxygens_on_Hf": 0.46}}, "Si_O_Si_bridges": 37, "oxygens_on_one_Si": 22, "O_O_bonds": 0}, "structure_from_the_learned_potentials": {"cell_angstrom": [10.5, 10.5, 29.0], "elements": "O Si Si O O O Si O O O O Si O Si Si O Si Si O O O Si Si O O O O O O O O O Si O O O Si Si O O O Si O O O O Si O Si O Si O O O O Si O O Si Si O O Si Si O O Si O Si O O O Hf O O Hf O O Hf O O O Hf Hf Hf O O Hf O O Hf O O Hf O O O Hf O O O O O O Hf Hf O O O O O O O O O O O Hf Hf O O O O O O Hf Hf O O Hf O O Hf Hf Hf O O O O Hf O Hf Hf Hf O O Eu Sr Eu O O Sr O O O Sr O Sr Sr O Sr", "tags": "11011110011110101111101110110111100101000000001100000110011111001001000012212211222112212211122211111112211121121222122111212212221122222111122111111111111111111", "positions_angstrom": [[1.728, 2.64, 9.345], [1.983, 8.138, 9.279], [0.545, 3.571, 8.786], [9.064, 4.9, 15.323], [10.139, 4.267, 9.968], [0.077, 8.382, 15.688], [2.934, 2.092, 10.284], [4.433, 6.752, 5.199], [5.133, 9.379, 5.695], [8.115, 9.349, 10.102], [4.911, 5.61, 9.462], [2.158, 2.711, 13.031], [8.529, 5.224, 11.982], [8.955, 9.348, 6.836], [4.507, 2.047, 14.822], [5.259, 4.156, 5.255], [6.646, 7.367, 14.737], [0.199, 9.315, 17.063], [2.754, 9.303, 12.64], [4.436, 2.062, 9.576], [1.909, 3.911, 14.051], [8.358, 6.497, 8.089], [2.445, 9.571, 11.13], [0.288, 0.36, 16.606], [2.935, 3.026, 11.616], [4.256, 7.725, 7.637], [8.77, 6.459, 9.66], [7.726, 7.574, 16.025], [6.817, 6.023, 8.013], [0.793, 1.869, 12.662], [7.96, 2.604, 15.613], [5.314, 0.679, 14.972], [5.664, 0.927, 9.406], [9.848, 2.943, 7.812], [9.446, 10.3, 8.05], [2.442, 0.604, 10.675], [4.066, 5.213, 5.633], [9.775, 1.26, 12.151], [5.896, 3.523, 7.665], [5.955, 1.586, 5.74], [10.474, 4.151, 5.522], [6.244, 3.152, 6.12], [1.408, 8.662, 7.873], [2.59, 8.597, 5.632], [10.284, 9.016, 5.91], [8.441, 7.936, 7.41], [8.703, 4.937, 10.442], [9.68, 1.03, 10.487], [6.064, 0.06, 6.354], [7.864, 3.404, 5.933], [1.165, 8.214, 6.34], [2.559, 4.74, 5.186], [1.379, 4.453, 7.689], [7.292, 1.236, 9.249], [9.81, 10.294, 12.841], [1.242, 4.994, 6.137], [0.971, 6.608, 6.168], [2.44, 6.576, 9.141], [9.091, 3.541, 16.277], [8.641, 0.248, 9.492], [5.446, 10.395, 10.607], [7.295, 4.281, 9.791], [9.262, 3.897, 6.597], [3.867, 6.323, 8.426], [3.357, 8.806, 9.927], [5.434, 0.229, 7.853], [4.122, 8.143, 6.038], [1.085, 8.676, 10.546], [6.134, 4.733, 8.727], [9.126, 5.378, 7.239], [7.634, 10.082, 6.196], [3.843, 5.244, 7.232], [3.9, 2.28, 18.515], [5.586, 7.629, 21.998], [5.585, 10.352, 21.804], [0.462, 2.011, 18.239], [9.086, 7.628, 21.996], [7.338, 5.142, 23.759], [9.661, 6.637, 16.27], [3.529, 5.543, 16.214], [9.088, 10.352, 21.805], [0.335, 2.702, 23.809], [9.086, 3.85, 23.386], [9.156, 4.999, 19.652], [7.289, 2.384, 18.721], [3.835, 5.143, 23.759], [9.084, 2.378, 21.996], [2.029, 4.297, 16.061], [3.835, 7.951, 23.811], [7.336, 2.701, 23.814], [9.178, 10.121, 19.741], [0.35, 1.036, 20.089], [0.138, 3.044, 16.396], [9.087, 9.099, 23.388], [0.337, 7.951, 23.811], [0.337, 10.393, 23.762], [7.44, 8.991, 19.882], [2.058, 4.867, 19.763], [5.837, 6.222, 17.965], [3.171, 1.655, 13.84], [7.208, 8.144, 13.407], [0.87, 5.768, 16.616], [0.29, 9.041, 20.077], [0.335, 5.143, 23.759], [2.087, 3.849, 23.386], [7.33, 7.603, 18.376], [7.29, 6.338, 20.103], [3.832, 2.7, 16.19], [7.336, 10.392, 23.761], [5.693, 1.118, 18.158], [7.364, 3.83, 20.05], [9.088, 5.102, 21.802], [3.841, 3.68, 19.96], [2.087, 10.352, 21.804], [5.587, 5.103, 21.803], [5.587, 2.378, 21.999], [7.291, 1.024, 20.217], [5.587, 3.849, 23.386], [7.336, 6.514, 22.286], [9.035, 6.392, 18.117], [2.215, 3.616, 18.029], [0.181, 3.651, 19.504], [2.087, 2.377, 21.996], [8.96, 1.249, 18.289], [3.836, 2.702, 23.812], [3.836, 1.262, 22.287], [5.526, 5.044, 19.663], [7.337, 7.951, 23.813], [2.085, 5.103, 21.803], [2.086, 9.099, 23.387], [3.987, 1.028, 20.158], [3.7, 6.158, 19.979], [0.335, 6.513, 22.285], [5.587, 9.099, 23.388], [0.335, 1.263, 22.286], [2.086, 7.629, 21.995], [3.836, 10.393, 23.762], [3.836, 9.043, 19.525], [5.609, 3.616, 18.12], [2.037, 9.939, 19.666], [0.414, 6.073, 20.168], [7.335, 1.263, 22.288], [3.836, 6.514, 22.285], [5.578, 10.098, 19.615], [5.457, 3.25, 14.263], [9.23, 9.067, 17.825], [7.625, 3.871, 13.652], [1.193, 10.366, 14.36], [5.407, 4.678, 16.143], [6.552, 5.742, 14.55], [8.573, 3.855, 17.802], [3.879, 7.807, 17.298], [6.004, 9.031, 17.844], [1.583, 8.905, 17.814], [8.643, 2.279, 12.623], [6.007, 8.429, 9.532], [2.24, 1.037, 18.301], [9.124, 8.17, 11.932], [7.274, 10.447, 16.211], [5.242, 8.063, 15.123], [5.15, 9.625, 13.198]]}, "structure_after_r2SCAN": {"cell_angstrom": [10.5, 10.5, 29.0], "elements": "O Si Si O O O Si O O O O Si O Si Si O Si Si O O O Si Si O O O O O O O O O Si O O O Si Si O O O Si O O O O Si O Si O Si O O O O Si O O Si Si O O Si Si O O Si O Si O O O Hf O O Hf O O Hf O O O Hf Hf Hf O O Hf O O Hf O O Hf O O O Hf O O O O O O Hf Hf O O O O O O O O O O O Hf Hf O O O O O O Hf Hf O O Hf O O Hf Hf Hf O O O O Hf O Hf Hf Hf O O Eu Sr Eu O O Sr O O O Sr O Sr Sr O Sr", "tags": "11011110011110101111101110110111100101000000001100000110011111001001000012212211222112212211122211111112211121121222122111212212221122222111122111111111111111111", "positions_angstrom": [[1.736, 2.608, 9.289], [1.98, 8.131, 9.276], [0.545, 3.571, 8.786], [9.012, 4.964, 15.139], [10.164, 4.28, 9.964], [0.188, 8.5, 15.52], [2.964, 2.067, 10.213], [4.433, 6.752, 5.199], [5.133, 9.379, 5.695], [8.253, 9.324, 10.168], [4.899, 5.576, 9.463], [2.197, 2.813, 12.886], [8.641, 5.333, 11.954], [8.955, 9.348, 6.836], [4.519, 2.168, 14.694], [5.259, 4.156, 5.255], [6.673, 7.465, 14.163], [0.278, 9.361, 16.929], [2.676, 9.335, 12.647], [4.474, 1.969, 9.567], [1.986, 4.046, 13.869], [8.358, 6.497, 8.089], [2.403, 9.573, 11.12], [0.335, 0.434, 16.555], [2.988, 3.089, 11.483], [4.256, 7.725, 7.637], [8.793, 6.477, 9.648], [8.073, 7.776, 15.005], [6.817, 6.023, 8.013], [0.806, 2.008, 12.547], [8.041, 2.613, 15.468], [5.295, 0.795, 14.918], [5.692, 0.808, 9.39], [9.848, 2.943, 7.812], [9.446, 10.3, 8.05], [2.447, 0.611, 10.685], [4.066, 5.213, 5.633], [9.825, 1.328, 12.04], [5.896, 3.523, 7.665], [5.955, 1.586, 5.74], [10.474, 4.151, 5.522], [6.244, 3.152, 6.12], [1.408, 8.662, 7.873], [2.59, 8.597, 5.632], [10.284, 9.016, 5.91], [8.441, 7.936, 7.41], [8.742, 4.973, 10.425], [9.77, 1.051, 10.397], [6.064, 0.06, 6.354], [7.864, 3.404, 5.933], [1.165, 8.214, 6.34], [2.559, 4.74, 5.186], [1.379, 4.453, 7.689], [7.315, 1.161, 9.271], [9.851, 10.407, 12.816], [1.242, 4.994, 6.137], [0.971, 6.608, 6.168], [2.429, 6.568, 9.132], [9.155, 3.612, 16.082], [8.685, 0.215, 9.494], [5.485, 10.298, 10.606], [7.308, 4.322, 9.82], [9.262, 3.897, 6.597], [3.867, 6.323, 8.426], [3.333, 8.796, 9.953], [5.434, 0.229, 7.853], [4.122, 8.143, 6.038], [1.05, 8.681, 10.53], [6.134, 4.733, 8.727], [9.126, 5.378, 7.239], [7.634, 10.082, 6.196], [3.843, 5.244, 7.232], [3.974, 2.404, 18.294], [5.663, 7.712, 21.757], [5.662, 10.435, 21.563], [0.544, 2.125, 18.046], [9.162, 7.711, 21.755], [7.414, 5.225, 23.518], [9.644, 6.776, 15.965], [3.538, 5.713, 16.056], [9.165, 10.435, 21.564], [0.412, 2.784, 23.568], [9.162, 3.932, 23.145], [9.245, 5.093, 19.41], [7.36, 2.499, 18.501], [3.912, 5.226, 23.518], [9.16, 2.461, 21.755], [2.063, 4.432, 15.877], [3.912, 8.034, 23.57], [7.412, 2.784, 23.574], [9.252, 10.26, 19.526], [0.443, 1.141, 19.861], [0.214, 3.128, 16.164], [9.164, 9.181, 23.147], [0.413, 8.034, 23.57], [0.413, 10.476, 23.521], [7.519, 9.126, 19.775], [2.146, 5.01, 19.542], [5.953, 6.376, 17.782], [3.193, 1.744, 13.712], [6.846, 8.07, 12.624], [0.843, 5.878, 16.22], [0.357, 9.174, 19.777], [0.411, 5.226, 23.518], [2.163, 3.931, 23.145], [7.442, 7.736, 18.351], [7.387, 6.442, 19.923], [3.855, 2.865, 16.031], [7.412, 10.474, 23.52], [5.758, 1.245, 17.946], [7.44, 3.962, 19.805], [9.164, 5.185, 21.561], [3.91, 3.806, 19.717], [2.163, 10.434, 21.563], [5.663, 5.186, 21.562], [5.663, 2.461, 21.758], [7.346, 1.146, 19.983], [5.663, 3.932, 23.145], [7.412, 6.597, 22.045], [8.996, 6.483, 17.796], [2.244, 3.755, 17.822], [0.243, 3.76, 19.296], [2.163, 2.46, 21.756], [9.031, 1.366, 18.116], [3.913, 2.785, 23.571], [3.912, 1.345, 22.046], [5.601, 5.145, 19.449], [7.413, 8.033, 23.572], [2.162, 5.185, 21.562], [2.163, 9.181, 23.146], [4.067, 1.152, 19.927], [3.788, 6.274, 19.763], [0.412, 6.596, 22.044], [5.663, 9.182, 23.147], [0.411, 1.346, 22.045], [2.162, 7.712, 21.754], [3.912, 10.475, 23.522], [3.937, 9.193, 19.276], [5.685, 3.74, 17.918], [2.125, 10.067, 19.439], [0.477, 6.181, 19.901], [7.412, 1.346, 22.047], [3.912, 6.597, 22.044], [5.659, 10.246, 19.409], [5.461, 3.323, 14.064], [9.245, 9.104, 17.616], [7.619, 3.908, 13.486], [1.224, 10.546, 14.316], [5.463, 4.874, 15.947], [6.47, 5.85, 14.166], [8.684, 3.935, 17.61], [4.018, 7.978, 17.088], [6.179, 9.135, 17.664], [1.7, 8.974, 17.621], [8.637, 2.314, 12.416], [6.232, 8.107, 10.278], [2.331, 1.168, 18.082], [9.297, 8.203, 12.03], [7.352, 10.526, 16.008], [5.45, 8.257, 14.861], [5.032, 9.874, 13.062]]}, "run_times": ["melt and quench of 2 cells with the learned potential PET-MAD, 64 runs (161 atoms): 1,931 to 5,747 s each on 4 vCPUs (AMD EPYC, Intel Xeon).", "r²SCAN relaxation in VASP, 128 runs (161 atoms): 1,063 to 5,224 s each on 16 vCPUs (AMD EPYC, Intel Xeon).", "HSE06 single point in VASP, 4 runs (161 atoms): 1,303 to 2,457 s each on 16 vCPUs (AMD EPYC, Intel Xeon)."]}